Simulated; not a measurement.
{"material": "amorphous SiO₂/largely crystalline HfO₂ with an oxide layer of 50% Tl and 50% Y", "family": "dipole layers between amorphous silica and largely crystalline hafnia", "design": {"dopant": "Y", "codopant": "Tl", "share": 50}, "added_cations_1e14_per_cm2": {"Tl": 3.63, "Y": 3.63}, "method": "Learned potentials made this structure. NEP89 quenched the two films, and PET-MAD relaxed them, and then, with every mass set to 25 u, melted the middle of the stack at 5000 K, held it at 3200 K for 4.5 ps, cooled it to 1400 K in 9 ps and then to 100 K, and relaxed it. r²SCAN at 500 eV (PAW, Γ point, dipole correction) then relaxed it for up to 12 steps, towards 0.12 eV/Å. Atoms tagged 0 stayed where the potentials put them, and those tagged 2 moved as one body. The undoped stacks' and crystalline oxides' values were calculated beforehand in the DFT code, with the same PAW files. A threshold shift is the vacuum step of a blank, which is the same stack with a layer of HfO₂, less this stack's.", "check_against_measurements": "This method missed its check: for six elements, differences between mean shifts were 0.32 V off, where 0.25 was allowed and predicting no change gives 0.44. That supports a large change's direction, and not its size. The other quantities are unchecked. No measured shift was compared for Tl. Measured with Y alone, in other stacks: −0.14 V for 0.1 nm of its oxide, and −0.22 V for 0.7 nm (Zheng et al., IEEE Transactions on Electron Devices, 2022).", "limits": "There is no silicon channel, gate metal or fixed charge, and the layer was put at the interface by hand. The potentials have no explicit long-range electrostatics. PET-MAD's energies favour large dipoles more than r²SCAN's do, so it probably exaggerates differences between layers. The slab's free faces can set its gap. The melt's height is fixed by an assumed volume for each oxide, which the added thickness mostly repeats.", "note": "This is one small glass. Its step scatters from glass to glass by 0.6 to 1.2 V, depending on the layer, so only the mean of many is a prediction. A state's shares are as the DFT code divides it among the atoms, and another division would give other shares.", "zero_of_the_shifts": "The blank only adds HfO₂ to HfO₂, which should shift nothing, yet its vacuum step lies 0.26 ± 0.05 V from that of the stack with no layer, for an unknown cause. So the zero of these shifts is unsure by about that much, and those from the blank were mostly more negative than the measured ones.", "threshold_shift_of_all_cells_V": {"mean": -0.823, "standard_error": 0.08, "cells": 124, "mean_from_the_stack_with_no_layer": -0.56}, "r2SCAN": {"vacuum_step_hafnia_less_silica_eV": -0.783, "slab_gap_eV": 3.225, "highest_filled_state_shares": {"O": 0.65, "Si": 0.01, "Hf": 0.02, "Y": 0.0, "Tl": 0.31}, "lowest_empty_state_shares": {"O": 0.37, "Si": 0.02, "Hf": 0.05, "Y": 0.05, "Tl": 0.51}, "threshold_shift_V": -1.113, "largest_force_left_eV_per_angstrom": 0.081, "dopants": {"Tl": {"effective_coordination_number": 3.61, "oxygen_bond_angstrom": 2.674, "share_of_its_oxygens_on_Si": 0.44, "share_of_its_oxygens_on_Hf": 0.61}, "Y": {"effective_coordination_number": 5.38, "oxygen_bond_angstrom": 2.263, "share_of_its_oxygens_on_Si": 0.6, "share_of_its_oxygens_on_Hf": 0.5}}, "Si_O_Si_bridges": 42, "oxygens_on_one_Si": 12, "O_O_bonds": 0}, "structure_from_the_learned_potentials": {"cell_angstrom": [10.5, 10.5, 29.0], "elements": "O O O O Si Si O Si Si Si Si O O Si O O O O Si O O O Si O O O Si Si O Si Si Si Si O O O O Si O O O Si O Si O O O O Si O O O O O O Si Si O Si O O O O O Si O O O O Si O O Hf O O O O O O O O O O O O O O Hf O Hf O Hf O O Hf O O O O O Hf Hf O Hf O O O O O Hf O Hf Hf Hf O Hf O Hf O Hf O O O O O O Hf Hf Hf O Hf O O O Hf Hf Hf O O O O Hf Hf O O O Y O Tl O O Y Y O Tl O O Tl Y Tl", "tags": "1110011010111111010010010010010001010111011110111000001101001110101001011121111211222112221122121211212122222221122212121212111222121121211211121111111111111111", "positions_angstrom": [[1.565, 3.532, 10.856], [8.858, 7.374, 10.574], [1.216, 2.69, 13.414], [1.158, 9.436, 7.231], [10.282, 9.322, 8.037], [8.252, 3.058, 14.655], [0.824, 0.258, 14.801], [3.871, 9.848, 6.545], [8.176, 3.9, 11.836], [7.702, 5.45, 6.497], [3.633, 0.328, 9.348], [3.711, 7.442, 10.43], [0.877, 6.095, 10.785], [7.67, 8.737, 15.441], [4.46, 8.709, 12.719], [8.662, 2.807, 12.965], [6.388, 6.367, 6.298], [0.675, 1.056, 11.575], [8.786, 3.986, 8.89], [4.925, 8.612, 6.375], [10.274, 4.493, 9.152], [4.45, 1.598, 8.867], [5.206, 7.167, 7.058], [9.195, 9.895, 11.772], [5.641, 7.363, 8.623], [8.546, 9.056, 5.457], [3.637, 8.807, 11.312], [4.771, 2.083, 7.354], [7.656, 3.997, 5.762], [1.198, 4.751, 9.861], [1.164, 9.407, 5.619], [3.706, 4.853, 7.954], [9.131, 0.048, 5.86], [4.687, 5.071, 9.25], [3.899, 6.18, 7.018], [8.13, 3.443, 10.279], [9.299, 10.493, 7.49], [5.506, 5.346, 12.662], [7.128, 8.414, 12.386], [2.04, 9.222, 11.455], [9.624, 7.906, 7.577], [1.142, 10.309, 10.587], [2.109, 0.72, 9.664], [8.651, 8.424, 11.856], [4.369, 10.021, 10.525], [0.422, 7.996, 5.211], [3.263, 1.743, 11.996], [5.757, 6.288, 11.319], [4.996, 6.545, 9.912], [3.931, 3.467, 7.122], [6.352, 2.299, 7.221], [4.395, 0.877, 6.31], [0.125, 0.099, 5.154], [2.744, 9.601, 5.361], [7.756, 7.149, 15.787], [1.798, 2.318, 11.928], [9.46, 7.758, 5.941], [8.975, 9.364, 14.71], [7.792, 2.586, 6.568], [8.871, 6.288, 5.721], [6.204, 8.939, 14.729], [4.205, 4.382, 12.588], [5.522, 5.991, 14.14], [8.246, 1.367, 5.578], [5.963, 9.302, 13.127], [8.867, 2.793, 7.779], [9.258, 5.07, 11.932], [2.251, 5.004, 8.652], [7.91, 5.144, 8.102], [9.917, 6.435, 11.413], [3.472, 9.816, 8.133], [0.118, 9.528, 9.608], [1.86, 1.96, 15.25], [5.661, 7.673, 18.103], [1.501, 9.473, 23.843], [8.757, 7.619, 18.236], [2.797, 9.408, 20.195], [0.896, 6.694, 19.401], [8.077, 5.974, 20.248], [6.743, 5.974, 23.846], [3.77, 2.065, 14.971], [4.015, 0.487, 18.413], [1.815, 7.722, 22.027], [9.558, 9.478, 23.794], [9.555, 5.982, 23.801], [7.637, 9.643, 16.816], [9.473, 4.433, 18.27], [5.596, 0.725, 23.415], [4.345, 4.232, 21.833], [8.187, 5.978, 22.324], [8.45, 9.399, 20.23], [4.122, 7.959, 19.561], [4.345, 0.725, 21.828], [7.071, 4.227, 22.03], [9.017, 5.788, 16.734], [7.07, 0.726, 22.03], [7.137, 5.054, 17.532], [4.301, 5.985, 23.792], [3.515, 6.048, 20.089], [4.036, 5.084, 17.598], [5.599, 4.226, 23.418], [5.266, 0.976, 19.834], [7.069, 7.727, 22.033], [7.664, 4.309, 19.371], [1.818, 0.725, 22.026], [9.598, 0.726, 21.84], [9.557, 2.476, 23.795], [6.744, 9.477, 23.846], [1.816, 4.229, 22.021], [2.933, 9.474, 22.31], [4.302, 9.477, 23.783], [2.056, 0.56, 19.212], [7.109, 8.973, 18.682], [0.353, 0.724, 23.421], [9.597, 4.229, 21.841], [5.595, 7.726, 23.419], [8.996, 1.718, 15.194], [0.353, 4.225, 23.422], [1.092, 3.482, 16.216], [0.351, 7.723, 23.425], [0.576, 1.836, 19.732], [1.5, 5.971, 23.844], [8.841, 4.438, 15.256], [1.5, 2.478, 23.838], [0.461, 6.352, 16.592], [3.277, 2.227, 20.129], [0.401, 3.028, 18.034], [2.936, 5.976, 22.313], [8.185, 9.476, 22.322], [4.303, 2.477, 23.782], [1.965, 6.074, 17.9], [6.744, 2.476, 23.842], [5.552, 9.387, 20.012], [7.08, 0.57, 18.976], [8.188, 2.476, 22.321], [9.985, 7.936, 19.733], [2.934, 2.478, 22.308], [8.312, 2.573, 20.246], [6.655, 2.963, 14.704], [9.598, 7.723, 21.84], [0.191, 9.786, 18.986], [3.892, 4.143, 19.469], [9.181, 0.854, 19.698], [4.345, 7.725, 21.83], [9.83, 7.477, 12.702], [6.686, 4.202, 12.35], [9.706, 0.748, 13.306], [5.735, 3.215, 19.43], [3.788, 9.631, 16.205], [6.083, 0.372, 12.949], [3.002, 7.786, 17.855], [5.027, 2.281, 13.161], [5.648, 6.109, 16.415], [1.931, 4.16, 18.769], [2.67, 5.11, 14.231], [9.34, 1.626, 17.849], [1.517, 1.109, 17.288], [5.915, 1.956, 16.727], [9.89, 0.06, 16.525], [1.026, 8.07, 14.414]]}, "structure_after_r2SCAN": {"cell_angstrom": [10.5, 10.5, 29.0], "elements": "O O O O Si Si O Si Si Si Si O O Si O O O O Si O O O Si O O O Si Si O Si Si Si Si O O O O Si O O O Si O Si O O O O Si O O O O O O Si Si O Si O O O O O Si O O O O Si O O Hf O O O O O O O O O O O O O O Hf O Hf O Hf O O Hf O O O O O Hf Hf O Hf O O O O O Hf O Hf Hf Hf O Hf O Hf O Hf O O O O O O Hf Hf Hf O Hf O O O Hf Hf Hf O O O O Hf Hf O O O Y O Tl O O Y Y O Tl O O Tl Y Tl", "tags": "1110011010111111010010010010010001010111011110111000001101001110101001011121111211222112221122121211212122222221122212121212111222121121211211121111111111111111", "positions_angstrom": [[1.536, 3.583, 10.849], [8.802, 7.443, 10.488], [1.172, 2.733, 13.36], [1.158, 9.436, 7.231], [10.282, 9.322, 8.037], [8.212, 3.121, 14.599], [0.761, 0.302, 14.728], [3.871, 9.848, 6.545], [8.157, 3.971, 11.804], [7.702, 5.45, 6.497], [3.619, 0.337, 9.34], [3.659, 7.44, 10.394], [0.839, 6.159, 10.723], [7.619, 8.791, 15.351], [4.411, 8.709, 12.684], [8.652, 2.884, 12.922], [6.388, 6.367, 6.298], [0.647, 1.087, 11.528], [8.786, 3.986, 8.89], [4.925, 8.612, 6.375], [10.268, 4.499, 9.129], [4.45, 1.598, 8.867], [5.206, 7.167, 7.058], [9.104, 9.984, 11.677], [5.641, 7.363, 8.623], [8.546, 9.056, 5.457], [3.598, 8.807, 11.28], [4.771, 2.083, 7.354], [7.656, 3.997, 5.762], [1.178, 4.791, 9.843], [1.164, 9.407, 5.619], [3.706, 4.853, 7.954], [9.131, 0.048, 5.86], [4.686, 5.078, 9.245], [3.899, 6.18, 7.018], [8.115, 3.454, 10.266], [9.299, 10.493, 7.49], [5.47, 5.396, 12.621], [7.069, 8.472, 12.297], [2.009, 9.244, 11.436], [9.624, 7.906, 7.577], [1.123, 10.332, 10.561], [2.088, 0.726, 9.622], [8.591, 8.503, 11.766], [4.345, 10.015, 10.506], [0.422, 7.996, 5.211], [3.222, 1.762, 11.94], [5.735, 6.346, 11.294], [4.97, 6.562, 9.896], [3.931, 3.467, 7.122], [6.352, 2.299, 7.221], [4.395, 0.877, 6.31], [0.125, 0.099, 5.154], [2.744, 9.601, 5.361], [7.7, 7.206, 15.677], [1.761, 2.344, 11.889], [9.46, 7.758, 5.941], [8.92, 9.418, 14.613], [7.792, 2.586, 6.568], [8.871, 6.288, 5.721], [6.154, 8.996, 14.651], [4.189, 4.416, 12.495], [5.435, 6.049, 14.088], [8.246, 1.367, 5.578], [5.905, 9.344, 13.056], [8.867, 2.793, 7.779], [9.231, 5.151, 11.854], [2.251, 5.004, 8.652], [7.91, 5.144, 8.102], [9.873, 6.521, 11.329], [3.472, 9.816, 8.133], [0.112, 9.519, 9.603], [1.806, 2.001, 15.207], [5.562, 7.777, 17.988], [1.406, 9.564, 23.729], [8.683, 7.693, 18.125], [2.708, 9.495, 20.089], [0.794, 6.775, 19.318], [7.953, 6.081, 20.13], [6.649, 6.066, 23.731], [3.708, 2.118, 14.905], [3.928, 0.537, 18.31], [1.721, 7.814, 21.912], [9.464, 9.569, 23.679], [9.46, 6.073, 23.686], [7.591, 9.699, 16.723], [9.387, 4.506, 18.193], [5.501, 0.816, 23.3], [4.251, 4.323, 21.719], [8.093, 6.069, 22.21], [8.361, 9.489, 20.111], [4.037, 8.053, 19.456], [4.251, 0.816, 21.714], [6.977, 4.318, 21.916], [8.941, 5.876, 16.672], [6.976, 0.817, 21.915], [7.054, 5.146, 17.451], [4.207, 6.076, 23.677], [3.412, 6.147, 19.97], [3.934, 5.181, 17.503], [5.505, 4.318, 23.303], [5.174, 1.049, 19.737], [6.975, 7.818, 21.918], [7.573, 4.399, 19.28], [1.724, 0.816, 21.912], [9.503, 0.818, 21.725], [9.463, 2.567, 23.68], [6.65, 9.568, 23.732], [1.722, 4.32, 21.906], [2.839, 9.565, 22.196], [4.208, 9.569, 23.669], [1.964, 0.641, 19.115], [7.019, 9.059, 18.579], [0.258, 0.816, 23.306], [9.502, 4.32, 21.726], [5.501, 7.817, 23.304], [8.945, 1.772, 15.125], [0.259, 4.317, 23.307], [1.057, 3.556, 16.122], [0.256, 7.815, 23.31], [0.488, 1.927, 19.626], [1.405, 6.062, 23.73], [8.789, 4.5, 15.203], [1.406, 2.57, 23.723], [0.388, 6.427, 16.506], [3.196, 2.302, 20.006], [0.325, 3.124, 17.933], [2.842, 6.068, 22.198], [8.091, 9.568, 22.208], [4.208, 2.568, 23.668], [1.882, 6.169, 17.825], [6.65, 2.567, 23.727], [5.468, 9.478, 19.92], [6.978, 0.654, 18.847], [8.093, 2.567, 22.206], [9.895, 8.028, 19.629], [2.84, 2.569, 22.194], [8.21, 2.652, 20.134], [6.615, 3.018, 14.618], [9.504, 7.814, 21.726], [0.104, 9.871, 18.863], [3.795, 4.23, 19.372], [9.086, 0.952, 19.583], [4.25, 7.816, 21.716], [9.787, 7.576, 12.603], [6.686, 4.302, 12.32], [9.649, 0.796, 13.247], [5.636, 3.308, 19.314], [3.739, 9.703, 16.134], [5.997, 0.413, 12.865], [2.896, 7.891, 17.759], [4.97, 2.326, 13.119], [5.553, 6.178, 16.337], [1.839, 4.253, 18.684], [2.457, 5.163, 13.963], [9.269, 1.712, 17.742], [1.449, 1.184, 17.194], [5.829, 2.06, 16.653], [9.825, 0.119, 16.457], [1.006, 8.186, 14.318]]}, "run_times": ["melt and quench of 2 cells with the learned potential PET-MAD, 64 runs (160 atoms): 2,143 to 5,660 s each on 4 vCPUs (AMD EPYC, Intel Xeon).", "r²SCAN relaxation, 124 runs (160 atoms): 97 to 1,588 s each on 16 vCPUs (AMD EPYC, Intel Xeon).", "HSE06 single point, 4 runs (160 atoms): 531 to 1,010 s each on 16 vCPUs (AMD EPYC, Intel Xeon)."]}